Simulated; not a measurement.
{"formula": "HgZn2S3", "space_group": "Fdd2", "property": "point defect", "of": {"defect": "Li on Zn's site", "site": ["Zn", "8a", 0, 0, 0.4993]}, "method": {"name": "HSE06 supercell at one k-point, with the atoms held where r²SCAN left them after a search in PBEsol, and corrected for its size", "program": "VASP 6.6.1, with our DFT code for the band gap and the permittivities, and pydefect 0.10.1 for the correction"}, "notes": ["Charges from +1 to −1 were calculated, in a supercell of 72 atoms whose images lie 11.1 Å apart. There, at one mean-value k-point, away from Γ, VASP relaxed twelve defect structures with PBEsol, and then, with r²SCAN, the best at each charge that the defect held. A relaxation stops, often at its first step in the second functional, once it is predicted to gain under 4 meV more in the first or 8 meV in the second, and that gain is counted. One that runs out of steps may have up to 50 meV left. The size correction (after Kumagai and Oba) uses a static permittivity of 11.5 to 12.2 by axis. Of three sites it is on the one that is lowest at a charge of −1, by 0.08 and 0.10 eV in PBEsol. Its other charges were started only there, and on another site its levels may differ.", "VASP then ran HSE06 on three of the defect's structures and on the perfect cell, with the atoms held. Those are the states that were stable in r²SCAN or might become so, and the hybrid hasn't tested any other charge. The valence-band top is the perfect cell's highest level, moved by r²SCAN's step from its k-point to the true top, and the gap of 2.1 eV is HSE06's by our DFT code. These values leave out spin–orbit coupling, which hardly changes the ground state's gap.", "This Li has no valence electron left to give once the defect's charge is −1, so at +1 the further holes are on the host's atoms. Only the nearest neighbours are listed, so longer bonds may be left out.", "The remaining notes are on the crystal's structure and ground state.", "The gap in r²SCAN is typically 20 to 30% too narrow, by our tests."], "caution": "Some of these results are doubtful; see the notes after them.", "values": {"host_band_gap_eV": 2.11, "stable_charges": [1, -1], "further_charges_may_be_stable": true, "transition_levels": [{"charges": "+1/-1", "above_valence_band_eV": 0.15, "below_conduction_band_eV": 1.96}]}, "structure": {"cell": {"a": 7.88, "b": 23.652, "c": 11.056}, "sites": [["Hg", "16b", 0.0033, 0.1707, 0], ["Zn", "8a", 0, 0, 0.4993], ["Zn", "8a", 0, 0, 0.9994], ["Zn", "16b", 0.0003, 0.165, 0.4996], ["S", "16b", 0.0012, 0.2584, 0.1338], ["S", "16b", 0.0161, 0.4207, 0.6224], ["S", "16b", 0.0174, 0.0824, 0.617]], "relaxed_in": "r²SCAN", "starting_structure": "a calculated one from the Alexandria database"}, "ground_state": {"method": "r²SCAN", "program": "our DFT code", "energy_above_hull_meV_per_atom": 21, "magnetic_order": "none"}, "notes_on_the_results": {"notes": ["As the Fermi level rises through the gap, the defect's charge goes from +1 to −1. (+1/−1) lies 0.15 eV above the valence-band top and 1.96 eV below the conduction-band bottom. It takes more than one electron at once, but there the charge 0 lies 0.09 eV higher by a hydrogen-like estimate, so near that a negative U isn't shown.", "Counting from the valence-band top, the study from r²SCAN's energies, in the same gap, has (+1/0) at 0.02 eV; (0/−1) shallow, about 0.056 eV from the valence-band top by a hydrogen-like model.", "At a charge of −1, it has 4 S at 2.41 Å, where Zn had 4 S at 2.36 Å. At a charge of +1, it has 4 S at 2.31 to 2.42 Å, where Zn had 4 S at 2.36 Å, and lies 0.5 Å off the site, and 2 S atoms have moved 1.0 Å off their sites, and two S have formed a bond of 2.10 Å.", "In HSE06 some of the charge is in a band at a charge of 0, so that state is left out.", "A charge of 0 came out stable in r²SCAN, and here its energy is only an estimate, so the level that skips it may be false."], "on_the_method": {"known_error": "Only two deep acceptors' levels were checked, which were 0.06 and 0.13 eV deeper than measured."}}, "run_times": {"this_property": ["Our DFT code, r²SCAN single point (24 atoms, 25 k-points): 24 s on 4 vCPUs (AMD EPYC).", "Our DFT code, HSE06 single point (24 atoms, 32 k-points): 2.3 min on 32 vCPUs (AMD EPYC).", "Our DFT code, r²SCAN single point with band energies (24 atoms, 48 k-points, bands at 4 k-points): 37 s on 4 vCPUs (AMD EPYC).", "Our DFT code, r²SCAN DFPT Γ-point phonons, permittivity and Born charges with their ground state (24 atoms, 48 k-points, further k-points of its own for the field's response): 6.1 min on 16 vCPUs (AMD EPYC).", "pydefect, finite-size charge corrections, 13 runs: 2 to 3 s each on 4 vCPUs, summing to 28 s.", "Its runs, timed or not, include those on the perfect crystal, and the semilocal search for the defect's structures."]}}